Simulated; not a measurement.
{"formula": "RuSi64", "space_group": "P-43m", "property": "band gap", "method": {"name": "HSE06, without phonons or spin–orbit coupling", "program": "dft", "known_error": "In our one test on a magnet of a 4d or 5d metal HSE06's gap was about 2 eV wider than the measured one, and in 44 magnetic insulators of 3d metals it missed by 0.7 eV on average."}, "notes": ["The remaining notes are on the crystal's structure and ground state.", "r²SCAN can choose the wrong magnetic order, or give one to a crystal that really has none."], "caution": "Some of these results are doubtful; see the notes after them.", "values": {"band_gap_eV": 0.82, "gap_type": null, "least_direct_gap_eV": null}, "structure": {"cell": {"a": 10.895}, "sites": [["Ru", "1a", 0, 0, 0], ["Si", "4e", 0.1294, 0.1294, 0.1294], ["Si", "4e", 0.2526, 0.2526, 0.2526], ["Si", "4e", 0.6249, 0.6249, 0.6249], ["Si", "4e", 0.7497, 0.7497, 0.7497], ["Si", "6f", 0.2501, 0, 0], ["Si", "6g", 0.2501, 0.5, 0.5], ["Si", "12h", 0.2496, 0.5, 0], ["Si", "12i", 0.1252, 0.1252, 0.6258], ["Si", "12i", 0.3756, 0.3756, 0.1245]], "relaxed_in": "r²SCAN", "starting_structure": "a calculated one from the Open Quantum Materials Database"}, "ground_state": {"method": "r²SCAN", "program": "dft", "energy_above_hull_meV_per_atom": 50, "band_gap_eV": 0.38, "magnetic_order": "antiferromagnetic", "kind_of_order_is_decided_in_this_method": false}, "notes_on_the_results": {"notes": ["Whether the gap is direct is left open, since the calculated cell, of 130 atoms, is nearly 64 copies of a smaller one, whose bands it folds together.", "HSE06 can hold up moments and open a false gap in a compound of a 4d or 5d metal that is really a metal, as many ruthenates and molybdates are.", "The remaining notes are on the crystal's structure and ground state.", "The ground state leaves out spin–orbit coupling, which is strong on Ru, and can change or remove the moments, and with them the order and any gap."]}, "run_times": {"this_property": ["HSE06 single point with band energies (130 atoms, 4 k-points, bands at 3 k-points, spin-polarised): 3.9 min on 32 vCPUs (AMD EPYC).", "HSE06 single point (130 atoms, 4 k-points, spin-polarised): 82 s on 32 vCPUs (AMD EPYC).", "Together these used 2.8 vCPU-hours."]}}